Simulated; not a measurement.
{"formula": "SnGeS3", "space_group": "P2_1/c", "property": "relaxed structure and ground state", "method": {"name": "rev-vdW-DF2", "program": "VASP 6.6.1", "in_general": "The crystal is relaxed with density functional theory in VASP, a plane-wave PAW code, using rev-vdW-DF2, a nonlocal van der Waals functional, with spin. DFT starts from a learned potential's guess (PET-MAD or PET-OMat) where that lies near the starting structure, and from the starting structure too where the guess goes far. A few collinear magnetic orders are tried wherever a moment survives, and the relaxation keeps the starting symmetry unless such an order lowers it. All this is at 0 K, for perfectly ordered crystals, without zero-point energy, spin–orbit coupling or a Hubbard U. VASP gives the energies, forces and stresses, and our own optimiser moves the atoms and the cell, with the stress corrected for the finite cutoff."}, "values": {"volume_Å3_per_atom": 24.49, "density_g_per_cm3": 3.9, "formation_energy_eV_per_atom": -0.434, "band_gap_eV": 1.27, "least_direct_gap_eV": 1.53, "magnetic_order": "none"}, "structure": {"cell": {"a": 7.26, "b": 10.125, "c": 6.9, "beta": 105.1}, "sites": [["Sn", "4e", 0.1282, 0.0841, 0.2699], ["Ge", "4e", 0.3205, 0.7061, 0.4981], ["S", "4e", 0.0508, 0.6793, 0.9232], ["S", "4e", 0.2247, 0.5008, 0.4096], ["S", "4e", 0.4858, 0.2104, 0.6831]], "relaxed_in": "rev-vdW-DF2", "starting_structure": "a measured one from the Crystallography Open Database", "before_relaxation": {"space_group": "P2_1/c", "cell": {"a": 7.27, "b": 10.197, "c": 6.846, "beta": 105.34}, "sites": [["Sn", "4e", 0.1247, 0.0815, 0.2738], ["Ge", "4e", 0.3189, 0.7084, 0.4967], ["S", "4e", 0.0519, 0.6783, 0.9191], ["S", "4e", 0.2241, 0.5054, 0.4132], ["S", "4e", 0.4874, 0.2158, 0.6856]]}}, "measured": ["Measured at an unlisted temperature: a = 7.270 Å, b = 10.197 Å, c = 6.846 Å and β = 105.34° (Sejkora et al., European Journal of Mineralogy, 2001; COD 9005509). The relaxed volume is 0.1% larger. In the measured cell, the relaxed fractional coordinates put every atom within 0.06 Å of its measured place."], "notes_on_the_results": {"notes": ["Relaxed SnGeS₃: space group P2_1/c, 20 atoms in the primitive cell, 24.49 Å³ per atom, 3.90 g/cm³", "Neighbours: Sn has 5 S at 2.68 to 2.98 Å [2 more S at 3.50 to 3.56 Å]. Ge has 4 S at 2.22 to 2.28 Å [GeS₄ tetrahedron, angles 102 to 120°]. S1 has 1 Ge at 2.22 Å and 3 Sn (1 at 2.88, 1 at 2.92 and 1 at 2.98 Å). S2 has 1 Ge at 2.23 Å and 2 Sn at 2.68 and 2.88 Å. S3 has 2 Ge at 2.27 and 2.28 Å (103° apart). The shortest Sn–Ge distance is 3.52 Å and Ge–Ge 3.56 Å.", "The strongest bonds, judged by their lengths, form layers, and the shortest contact between those is S–S at 3.49 Å.", "DFT ends in this structure both from the starting structure and from a learned potential's guess.", "Formation energy: −0.434 eV per atom, from grey Sn (space group Fd-3m), Ge (space group Fd-3m) and orthorhombic S₈ (space group Fddd).", "Magnetism: no moments survive from a start with parallel spins.", "Band gap (rev-vdW-DF2): 1.27 eV, indirect, from the zone-boundary point k = (0.5, 0, 0) to Γ. The least direct gap is 1.53 eV, at a point near k = (0.27, 0, 0.03). Here k is in the reciprocal axes of the conventional cell."]}, "run_times": {"this_calculation": ["VASP, rev-vdW-DF2 single point, 2 runs (20 atoms, 12 k-points, spin-polarised, light settings): 87 to 97 s each on 32 vCPUs (AMD EPYC).", "The learned potential PET-OMat, finite-difference Hessian to precondition DFT's relaxation, 3 runs (20 atoms): 11 to 13 s each on 4 vCPUs (AMD EPYC), summing to 35 s.", "VASP, rev-vdW-DF2 relaxation, 3 runs (20 atoms): from 3.1 min (8 k-points, 4 steps) to 12 min (12 k-points, 10 steps) on 32 vCPUs (AMD EPYC), summing to 23 min.", "VASP, rev-vdW-DF2 single point with band energies (20 atoms, 20 k-points, bands at 112 k-points): 7.0 min on 32 vCPUs (AMD EPYC).", "Together these used 18 vCPU-hours."]}}